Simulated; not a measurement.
{"step": "CH3CH(CH3)NCHCHNC(CH3)CH3* + O* → CH3CH(CH3)NCHCNC(CH3)CH3* + OH*", "face": "Ni(111)", "about": "Part of a network of reactions for the thermal atomic layer deposition of Ni on itself. The slab was cut from the crystal at rev-vdW-DF2's lattice (a = 3.497 Å), and is 6.1 Å thick, with its lowest 50% of atoms held. It's a magnet in rev-vdW-DF2, with up to 0.7 μB on an atom, and the learned potentials that proposed its structures take no spin. In rev-vdW-DF2's tests of this slab with Cl, CO and an adatom, a finer k-mesh than the energies' moved an energy of adsorption by up to 0.01 eV (0.8%), a wider cell (where the site was the same) by 0.007 eV (0.4%), and more held layers by 0.01 eV (0.6%), where the percentages are of those energies' mean size. r²SCAN+rVV10 makes the clean slab a stronger magnet than rev-vdW-DF2 does (0.81 μB an atom against 0.65), and can stand apart on it: counted from CH₄ and H₂, it puts a C atom 0.48 eV higher, against at most 0.13 on the pure metals without spin.", "method": "Plane-wave PAW DFT in our DFT code. rev-vdW-DF2 made the structures and vibrations, from starts that learned potentials proposed, and r²SCAN+rVV10, optB88-vdW and RPBE are single points on those structures. optB88-vdW is close kin to rev-vdW-DF2, so their agreement shows little, and RPBE has no dispersion, so it binds large fragments too weakly. A star marks what is adsorbed. Each fragment is alone in its cell on a clean face, where a film that grows is crowded and rough. Energies are electronic, with no zero-point energy unless they say so. The slab is Ni100, with its lowest 50 atoms held, in a cell of 1.32 nm² by 25 Å, with a dipole correction. Its k-mesh is 2×2 shifted for structures and 2×2 shifted for energies, which are extrapolated from a Gaussian smearing of 0.2 eV. Each energy had a search for lower electronic states. rev-vdW-DF2's also tested for a magnet, and the other methods have spin only where it found one. Wavenumbers are with the slab held still, so by the reduced mass the stretch of a bond to one of its atoms is too low, by up to about half where that atom is much the lighter. Reactants and products are each at their lowest found, and apart, from runs that aren't among those timed here. Atoms count as bonded within 1.22 times the sum of their covalent radii plus 0.1 Å, and hollows of different stacking aren't told apart.", "search": "The learned potential PET-MAD began 18 scans and 40 guesses with the bonds half made, and refined the lowest, which it also tried at 24 other places. Another learned potential climbed from 32 copies of the lowest tops. DFT tried 3 of the lowest paths, and a lower one may exist. Moves between sites and conformers are taken to be faster than the step. One calculator jumped between all these structures, which is the likely cause of any warning on its trajectory's energy.", "known_errors": ["Against 15 barriers of small molecules on Ru, Rh, Ir and NiAl, derived from measurements (three are those of functionals that match molecular beams, one of them RPBE), the mean absolute error was 0.41 eV (46% of the mean size) in rev-vdW-DF2, 0.50 (55%) in r²SCAN+rVV10, 0.35 (39%) in optB88-vdW and 0.16 (18%) in RPBE. On average rev-vdW-DF2 put the 7 from the gas 0.56 eV (77%) too low, the 5 splittings on the surface 0.29 eV (31%) too low and the 3 recombinations 0.28 eV (22%) too high. In rev-vdW-DF2, 29 differences between them of over 0.2 eV (0.87 on average) were 58% off, and 86% had the right sign. So rev-vdW-DF2 missed our pass mark (0.2 eV and 25%, with differences under 50% off and 85% right in sign). RPBE met it. Trends between faces are barely tested. No measured case had a halogen, a precursor or a large ligand, or was on Mo or a silicide.", "A random 162 steps were searched again on PET-MAD alone, about three times as hard and from another seed. In rev-vdW-DF2 its top was over 0.1 eV lower (about 14% of a typical barrier) in 24, and that much higher in 11. Only 10 of the lower ones were converged saddles that lead to the products, and those were at most 0.5 eV lower.", "As a test of the program alone, VASP made r²SCAN+rVV10 single points on the same structures for 1099 steps of smaller fragments without spin. Its barriers differed from our DFT code's by a mean 0.004 eV (0.6% of their mean size), and by at most 0.03."], "outcome": "The top is a saddle that was converged on DFT's forces, with a negative curvature along its mode. DFT relaxations from its two sides gave the structures before and after it. Those could stop at 0.05 eV/Å, so either may be a shelf and no true minimum.", "top_above_the_reactants_eV": {"rev-vdW-DF2": 1.02, "r²SCAN+rVV10": 0.88, "optB88-vdW": 1.07, "RPBE": 1.01, "range": "0.19 eV, 19% of their mean size (0.19 eV without RPBE)"}, "reaction_energy_eV": {"rev-vdW-DF2": 0.0, "r²SCAN+rVV10": -0.18, "optB88-vdW": 0.02, "RPBE": -0.03, "range": "0.20 eV, of values near zero (0.20 eV without RPBE)", "signs": "too near zero to tell"}, "rates": {"about": "By transition-state theory, at kT/h over the highest in free energy of the top and the two sides, with no tunnelling, diffusion or count of equivalent paths. Where two fragments meet, a constant is per site, and is to be multiplied by both coverages. The adsorbate's atoms vibrate harmonically on a rigid slab, with imaginary modes and those under 50 cm⁻¹ raised to that, which understates the entropy of what is loosely bound.", "°C": [200, 300, 400], "forward": {"rev-vdW-DF2_zero_point_change_to_the_top_eV": -0.17, "rev-vdW-DF2_prefactor_over_the_top_at_300_°C_per_s": "1.6e+13", "log10_rate_constant_per_s": {"rev-vdW-DF2": [4.1, 5.8, 6.9], "r²SCAN+rVV10": [5.6, 7.0, 8.0], "optB88-vdW": [3.6, 5.3, 6.6], "RPBE": [4.2, 5.9, 7.0], "range": [2.0, 1.7, 1.4], "range_without_RPBE": [2.0, 1.7, 1.4]}}, "backward": {"rev-vdW-DF2_zero_point_change_to_the_top_eV": -0.14, "rev-vdW-DF2_prefactor_over_the_top_at_300_°C_per_s": "6.0e+12", "log10_rate_constant_per_s": {"rev-vdW-DF2": [3.4, 5.0, 6.2], "r²SCAN+rVV10": [2.9, 4.7, 5.9], "optB88-vdW": [3.0, 4.7, 5.9], "RPBE": [3.1, 4.8, 6.0], "range": [0.5, 0.3, 0.3], "range_without_RPBE": [0.5, 0.3, 0.3]}}}, "in_rev-vdW-DF2": {"apart": {"CH3CH(CH3)NCHCHNC(CH3)CH3*": "N to 1 Ni; C to 1 Ni (×2); N to 2 Ni", "O*": "O to 3 Ni", "CH3CH(CH3)NCHCNC(CH3)CH3*": "N to 1 Ni; C to 2 Ni; C to 1 Ni; N to 2 Ni", "OH*": "O to 3 Ni"}, "along_the_path": {"before": {"eV_against_the_top_on_the_structures_mesh": -0.77, "parting_C11–H12_Å": 1.1, "forming_H12–O26_Å": 2.17, "bonded": "N to 1 Ni; C to 2 Ni; C to 1 Ni; N to 2 Ni; O to 3 Ni"}, "top": {"eV_against_the_top_on_the_structures_mesh": 0.0, "parting_C11–H12_Å": 1.45, "forming_H12–O26_Å": 1.27, "bonded": "N to 1 Ni; C to 2 Ni; H to 1 Ni; C to 1 Ni; N to 2 Ni; O to 3 Ni"}, "after": {"eV_against_the_top_on_the_structures_mesh": -0.67, "parting_C11–H12_Å": 2.63, "forming_H12–O26_Å": 0.98, "bonded": "N to 1 Ni; C to 2 Ni; C to 1 Ni; N to 2 Ni; O to 2 Ni"}}, "at_the_top": {"bonds_to_the_slab_Å": {"N10–Ni(s)": [1.91], "C11–Ni(s)": [2.02, 2.09], "H12–Ni(s)": [1.8], "C13–Ni(s)": [2.05], "N15–Ni(s)": [1.94, 1.98], "O26–Ni(s)": [1.89, 1.91, 2.1]}, "own_bonds_Å": {"C1–C5": 1.49, "C5–C6": 1.5, "C5–N10": 1.3, "N10–C11": 1.43, "C11–C13": 1.44, "C13–N15": 1.41, "N15–C16": 1.5, "C16–C18": 1.53, "C16–C22": 1.53}, "bader_charge_e": -1.22, "bader_charges_e": {"C1": 0.01, "C5": 0.63, "C6": 0.01, "N10": -1.16, "C11": 0.0, "C13": 0.27, "N15": -0.99, "C16": 0.32, "C18": 0.02, "C22": 0.01, "O26": -0.97}, "work_function_eV": {"clean": 5.34, "with_it": 4.0}, "d_band_centre_of_the_bonded_atoms_when_clean_eV": -1.46, "moment_of_the_cell_μB": {"clean": 64.57, "with_it": 63.57}, "largest_move_of_a_slab_atom_Å": 0.17, "wavenumbers_cm-1": "1558i 58 71 72 78 94 103 123 130 171 189 206 219 231 239 265 310 329 351 369 395 418 430 439 464 507 549 591 699 798 814 825 896 906 913 921 935 975 1034 1049 1087 1100 1103 1133 1149 1192 1243 1276 1312 1326 1340 1343 1351 1353 1359 1401 1407 1423 1424 1425 1429 1441 1447 1588 2820 2907 2929 2935 2936 2962 2981 2991 2997 3000 3004 3007 3010 3037", "structure_Å": "C1 0.00 0.00 3.31; H2 0.83 0.73 3.31; H3 0.02 -0.53 4.28; H4 0.18 -0.71 2.49; C5 -1.29 0.72 3.13; C6 -1.91 1.38 4.32; H7 -1.12 1.81 4.95; H8 -2.45 0.64 4.94; H9 -2.62 2.17 4.03; N10 -1.82 0.80 1.95; C11 -3.02 1.51 1.61; H12 -2.87 2.94 1.69; C13 -4.29 0.93 1.94; H14 -4.33 0.12 2.69; N15 -5.49 1.58 1.60; C16 -6.41 1.93 2.72; H17 -7.30 2.37 2.22; C18 -5.78 3.02 3.59; H19 -5.45 3.87 2.98; H20 -6.52 3.38 4.33; H21 -4.91 2.62 4.14; C22 -6.87 0.72 3.52; H23 -7.30 -0.05 2.86; H24 -7.64 1.02 4.24; H25 -6.05 0.26 4.09; O26 -2.66 4.15 1.35; Ni(s) -1.30 0.43 0.14; Ni(s) -2.61 2.59 -0.05; Ni(s) -3.80 0.41 0.02; Ni(s) -6.28 0.50 0.14; Ni(s) -5.18 2.67 0.02; Ni(s) -3.90 4.81 0.09; Ni(s) -1.35 4.78 0.12"}}, "notes": ["Whatever has over nine atoms other than H is in a wider cell than the rest. Each energy is taken against its own cell's clean slab."], "run_times": ["a search for a fragment's poses with the learned potential PET-MAD (125 atoms): 1,405 s on 16 vCPUs (Intel Xeon).", "a search for a step's saddles with the learned potential PET-MAD (126 atoms): 3,475 s on 16 vCPUs (Intel Xeon).", "rev-vdW-DF2 search for a saddle and its ends in our DFT code, with the learned potential PET-MAD choosing the steps (126 atoms): 3,933 s on 16 vCPUs (AMD EPYC).", "rev-vdW-DF2 relaxation of a slab in our DFT code (100 atoms): 535 s on 16 vCPUs (Intel Xeon).", "rev-vdW-DF2 single point on a slab in our DFT code, with a search for lower electronic states, 3 runs (100 to 126 atoms): 252 to 577 s each on 16 vCPUs (AMD EPYC, Intel Xeon).", "r²SCAN+rVV10 single point on a slab in our DFT code, with a search for lower electronic states, 2 runs (100 to 126 atoms): 732 to 879 s each on 16 vCPUs (AMD EPYC, Intel Xeon).", "optB88-vdW single point on a slab in our DFT code, with a search for lower electronic states, 2 runs (100 to 126 atoms): 526 to 693 s each on 16 vCPUs (Intel Xeon).", "RPBE single point on a slab in our DFT code, with a search for lower electronic states, 2 runs (100 to 126 atoms): 389 to 778 s each on 16 vCPUs (Intel Xeon).", "searches for saddles and their ends with a learned potential, and not DFT (126 atoms): 10 s on one shared H100.", "rev-vdW-DF2 force constants of an adsorbate by finite differences in our DFT code, 5 runs (126 atoms): 1,342 to 4,886 s each on 16 vCPUs (AMD EPYC, Intel Xeon)."]}